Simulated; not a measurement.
{"formula": "Ca2GaRhO5", "space_group": "Cmc2_1", "property": "lattice thermal conductivity", "of": {"temperature_K": 300}, "method": {"name": "the phonons' Boltzmann equation with three-phonon, four-phonon and isotope scattering, and wave-like tunnelling between branches, on forces from r²SCAN", "program": "The DFT code, phono3py 4.13 and FourPhonon 1.3, with our own scripts for the force constants", "known_error": "In our test of r²SCAN near 300 K on 44 crystals that are bonded in three dimensions, it lay typically 13% above single crystals' measured values and 50% above polycrystals', and one in ten was off by a factor of 2."}, "notes": ["The crystal is taken as perfectly ordered, and any mixing of its elements on one kind of site, as in a solid solution, would usually lower the conductivity, and greatly if their masses differ widely.", "The conductivity is a mean over directions, for the perfect lattice as it is at 0 K, whether or not that survives to this temperature.", "The force constants were fitted to the forces in 78 randomly displaced supercells, with Born charges found by perturbation theory with r²SCAN.", "The strongest bonds set the cubic forces' share, which says little of a loosely held atom.", "The carriers' medians are weighted by the heat that each mode carries, and that of the free path needn't be the product of the other two. These medians follow whichever modes still carry the heat, so more scattering can raise them.", "The carriers' speed along a direction is only its part that way, and the figures that name no direction are of the mean.", "Branches are counted from the lowest at each wavevector.", "The phonons' mesh has 390 wavevectors, and a listed mode's share of the heat is that of all its equivalent wavevectors together. The modes nearest Γ also stand for the longer waves that the mesh misses, so their shares, and those of the lowest frequencies, depend on the mesh.", "Tunnelling between branches is in the conductivity, and is left out of the shares of the heat and of the medians.", "An element's sites are numbered in the order in which the structure lists them.", "Wavevectors q are in the reciprocal axes of the conventional cell. After ≡ comes the shortest equivalent one.", "The remaining notes are on the crystal's structure and ground state.", "In our tests on compounds of Rh, Ir, Pd, Pt or Au with oxygen or a halogen, the gap in r²SCAN was typically 30 to 50% narrower than HSE06's, which may itself be too wide."], "values": {"conductivity_W_per_m_K": 6.9, "conductivity_by_axis_W_per_m_K": {"a": 13, "b": 3.8, "c": 3.8}, "isotopically_pure_conductivity_W_per_m_K": 6.9, "conductivity_in_100_nm_grains_W_per_m_K": 5.3, "conductivity_by_axis_within_one_100_nm_grain_W_per_m_K": {"a": 10, "b": 2.8, "c": 2.7}, "frequency_below_which_heat_is_carried_in_100_nm_grains_cm-1": {"50%": 114, "90%": 267}, "percent_of_heat_by_the_lowest_three_branches_in_100_nm_grains": 41, "lattice_thermal_diffusivity_mm2_per_s": 2.5, "isochoric_heat_capacity_MJ_per_m3_K": 2.76, "heat_carriers": {"median_free_path_nm": 21, "median_speed_km_per_s": 3.0, "median_lifetime_ps": 5.4, "percent_of_heat_capacity_that_carries_half_the_heat": 1.6}, "heat_carriers_along_the_best_direction": {"median_speed_km_per_s": 2.7, "median_lifetime_ps": 3.8, "percent_of_heat_capacity_that_carries_half_the_heat": 2.2}, "heat_carriers_along_the_worst_direction": {"median_speed_km_per_s": 2.2, "median_lifetime_ps": 9.6, "percent_of_heat_capacity_that_carries_half_the_heat": 0.34}, "frequency_below_which_heat_is_carried_cm-1": {"50%": 88, "90%": 237}, "percent_of_heat_by_frequency_cm-1": {"0 to 50": 20, "50 to 100": 36, "100 to 150": 18, "150 to 200": 11, "200 to 250": 6, "250 to 300": 4, "300 to 350": 2, "over 350": 4}, "percent_of_heat_by_branch": {"1": 13, "2": 24, "3": 14, "4": 9, "5": 7, "6": 3, "7 to 54": 30}, "modes_that_carry_the_most_heat": [{"branch": 3, "at": "q = (1/13, 0, 0)", "equivalent_wavevectors": 2, "frequency_cm-1": 57, "speed_km_per_s": 6.8, "lifetime_ps": 20, "percent_of_heat": 2.9}, {"branch": 2, "at": "q = (1/13, 0, 0)", "equivalent_wavevectors": 2, "frequency_cm-1": 28, "speed_km_per_s": 3.6, "lifetime_ps": 70, "percent_of_heat": 2.9}, {"branch": 2, "at": "q = (1/13, 1/3, 1/5)", "equivalent_wavevectors": 8, "frequency_cm-1": 56, "speed_km_per_s": 4.3, "lifetime_ps": 13, "percent_of_heat": 2.3}, {"branch": 2, "at": "q = (0, 1/3, 0)", "equivalent_wavevectors": 2, "frequency_cm-1": 29, "speed_km_per_s": 3.4, "lifetime_ps": 57, "percent_of_heat": 2.3}, {"branch": 3, "at": "q = (0, 0, 1/5)", "equivalent_wavevectors": 2, "frequency_cm-1": 34, "speed_km_per_s": 5.1, "lifetime_ps": 33, "percent_of_heat": 2.0}, {"branch": 1, "at": "q = (1/13, 0, 1/5)", "equivalent_wavevectors": 4, "frequency_cm-1": 34, "speed_km_per_s": 3.4, "lifetime_ps": 34, "percent_of_heat": 1.9}, {"branch": 2, "at": "q = (1/13, 0, 1/5)", "equivalent_wavevectors": 4, "frequency_cm-1": 35, "speed_km_per_s": 3.3, "lifetime_ps": 31, "percent_of_heat": 1.8}, {"branch": 3, "at": "q = (1/13, 0, 1/5)", "equivalent_wavevectors": 4, "frequency_cm-1": 62, "speed_km_per_s": 5.7, "lifetime_ps": 10, "percent_of_heat": 1.7}], "heat_capacity_weighted_anharmonic_linewidth_percent_of_frequency": 2.0, "cubic_forces_at_classical_thermal_displacements_percent_of_harmonic": 16, "four_phonon_percent_of_heat_carrying_phonons_scattering": 7, "tunnelling_percent_of_conductivity": 7}, "structure": {"cell": {"a": 3.219, "b": 12.875, "c": 10.188}, "sites": [["Ca", "4a", 0, 0.0976, 0], ["Ca", "4a", 0, 0.1455, 0.3691], ["Ga", "4a", 0, 0.466, 0.2206], ["Rh", "4a", 0, 0.2193, 0.642], ["O", "4a", 0, 0.0616, 0.6294], ["O", "4a", 0, 0.2726, 0.011], ["O", "4a", 0, 0.3085, 0.2651], ["O", "4a", 0, 0.3823, 0.6697], ["O", "4a", 0, 0.4961, 0.8931]], "relaxed_in": "r²SCAN", "starting_structure": "a calculated one from the Alexandria database"}, "ground_state": {"method": "r²SCAN", "program": "dft", "energy_above_hull_meV_per_atom": 28, "magnetic_order": "none"}, "notes_on_the_results": {"notes": ["The conductivity would be 8% higher without four-phonon scattering, and 5% lower in the relaxation-time approximation.", "Our own correction for the longest sound waves, which phono3py's mesh samples poorly, gives 11% of the conductivity.", "The grains' walls are taken to scatter every phonon. The conductivity in grains includes 0.46 W/(m K) of tunnelling, which was calculated again with the walls' scattering added to the modes' widths. The values by axis within one grain include tunnelling.", "Tunnelling isn't calculated again for the mean values without four-phonon scattering and with one isotope of each element, but is held at 0.46 W/(m K).", "By the fitted force constants, the lowest optical mode at Γ is 64 cm⁻¹, moving the atoms mostly along a, with 36% of its kinetic energy on Rh, 27% on O, 27% on Ca (22% on Ca1) and 11% on Ga; and the lowest mode of the waves that double the cell, at the zone-boundary point q = (1, 0, 0) ≡ (0, 1, 0), is 31 cm⁻¹, with 37% of its kinetic energy on Ga, 33% on Ca (32% on Ca1) and 24% on O (12% on O4). Under 40 cm⁻¹ the fit can be off by tens of cm⁻¹, and can hide a weak instability. A mode can be low because its atoms are heavy, so these shares needn't show which atom is held most loosely.", "A separate calculation of its harmonic spectrum, by frozen waves, found no imaginary mode at its own wavevectors."]}, "run_times": {"this_property": ["Drawing of randomly displaced supercells: 2 s on 4 vCPUs (Intel Xeon).", "r²SCAN single point, 82 runs: from 6 s (54 atoms, 12 k-points) to 52 s (72 atoms, 10 k-points) on 16 vCPUs, summing to 26 min.", "r²SCAN DFPT permittivity and Born charges with their ground state (18 atoms, 96 k-points, further k-points of its own for the field's response): 53 s on 16 vCPUs (Intel Xeon).", "phono3py and FourPhonon, phonon Boltzmann transport with three-phonon scattering and randomly sampled four-phonon processes, after a fit of force constants to given forces (18 atoms, 390 three-phonon q-points): 4.7 min on 16 vCPUs (AMD EPYC).", "Together these used 8.5 vCPU-hours."]}}